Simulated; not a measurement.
{"material": "amorphous Si₀.₇Hf₀.₃O₂ on monolayer WSe₂", "family": "amorphous insulators on monolayer channels", "design": {"channel": "WSe2", "host": "Si", "guest": "Hf", "share": 0.3, "nitrogen": 0}, "what": "one cell of amorphous Si₀.₇Hf₀.₃O₂", "formula": "Hf11O74Si26", "method": "Quenched from the melt with the learned potential PET-MAD, which also gave the vibrations, and relaxed with its cell in r²SCAN (our DFT code). The gap with vibrations is from one snapshot, so its difference from the gap at rest is noisy. A gap is at Γ. It passes over one filled level for every 20 anions, and up to as many empty ones that are spread over fewer than ten atoms. The optical permittivity is from r²SCAN in VASP.", "check_against_measurements": {"summary": "This method failed its check, against 20 barriers for holes by photoemission on MoS₂ and WS₂ of one or more layers. A change of insulator was 1.31 eV off (root mean square), where 0.5 was allowed and predicting no change gives 1.28. The values were 1.0 eV off, and the worst, one each of TiO₂ and ZnO, 2.5 eV. Three changes of channel on silica were 0.95 eV off, against 0.57. Six conduction edges by internal photoemission were from 0.4 eV too low to 1.4 eV too high. These figures are from before hydrogen was tethered to the anions in the melt. The channel's gap, which the barrier for electrons subtracts, is unchecked, as are the density, the permittivity and the bonds.", "properties": {}}, "caveats": ["By our own rule, a cell is partly crystallised if its cations' strongest Bragg peak is over half a perfect crystal's. Glassy ones have 0.15 to 0.4 of it, and some lie between.", "The hybrid's gaps of these glasses can miss those of real films by about 2 eV either way. Silica's is 9.9 eV against a measured 8.9 (Afanas'ev and Stesmans, 2000)."], "quench_ps": 13.8, "partly_crystallised": false, "density_g_cm3": 3.711, "optical_permittivity_zz": 2.464, "gap_ev": {"r2scan": 5.159, "hse06": 6.268, "dielectric_dependent_pbe0": 8.341, "dielectric_dependent_pbe0_with_vibrations": 8.177}, "cations": {"Hf": {"anions_around": 5.091, "median_bond_angstrom": 2.006}, "Si": {"anions_around": 4.0, "median_bond_angstrom": 1.62}}, "largest_force_left_ev_angstrom": 0.044, "structure_from_learned_potential": {"lattice_angstrom": [[12.047, 0.0, 0.0], [0.0, 12.047, 0.0], [0.0, 0.0, 12.047]], "sites_fractional": [["Hf", 0.921, 0.1424, 0.1593], ["O", 0.9269, 0.0836, 0.7759], ["Si", 0.1526, 0.7306, 0.0699], ["O", 0.7505, 0.2793, 0.4295], ["O", 0.0088, 0.2748, 0.1883], ["Hf", 0.0968, 0.0158, 0.3619], ["Hf", 0.4993, 0.5721, 0.6804], ["O", 0.9454, 0.5081, 0.2045], ["O", 0.1285, 0.4768, 0.8476], ["O", 0.5803, 0.016, 0.1927], ["O", 0.6846, 0.2549, 0.8514], ["Si", 0.1945, 0.5119, 0.9578], ["Si", 0.4441, 0.4115, 0.9429], ["O", 0.7577, 0.7544, 0.634], ["O", 0.666, 0.5717, 0.7136], ["O", 0.9866, 0.9147, 0.6403], ["O", 0.3118, 0.2753, 0.5184], ["O", 0.4464, 0.6819, 0.78], ["O", 0.0177, 0.8809, 0.4171], ["Hf", 0.3131, 0.5242, 0.3316], ["O", 0.9286, 0.9489, 0.9485], ["O", 0.423, 0.4358, 0.6238], ["Hf", 0.3902, 0.9967, 0.2813], ["Si", 0.6988, 0.7434, 0.2901], ["O", 0.6338, 0.1594, 0.038], ["O", 0.1949, 0.5761, 0.6609], ["O", 0.4292, 0.2795, 0.9231], ["O", 0.9032, 0.1554, 0.9946], ["O", 0.4347, 0.6968, 0.0238], ["O", 0.6032, 0.6517, 0.318], ["Si", 0.7725, 0.6029, 0.9361], ["Si", 0.6492, 0.138, 0.9061], ["O", 0.7438, 0.0464, 0.8911], ["O", 0.681, 0.0354, 0.4291], ["O", 0.1436, 0.7731, 0.5676], ["Si", 0.7821, 0.6481, 0.7081], ["Si", 0.6376, 0.1388, 0.1691], ["O", 0.6477, 0.6454, 0.954], ["Si", 0.9593, 0.5056, 0.5739], ["O", 0.1415, 0.0075, 0.9886], ["O", 0.5043, 0.4288, 0.0633], ["O", 0.0417, 0.5874, 0.5059], ["Si", 0.8975, 0.0151, 0.6625], ["Hf", 0.8105, 0.1286, 0.4191], ["O", 0.1814, 0.1943, 0.3461], ["O", 0.8851, 0.4322, 0.4913], ["Hf", 0.1632, 0.3039, 0.2152], ["Si", 0.0337, 0.9425, 0.0311], ["Si", 0.8261, 0.5657, 0.1767], ["Si", 0.6867, 0.8645, 0.6731], ["O", 0.4955, 0.9214, 0.3877], ["Si", 0.3065, 0.2347, 0.3917], ["O", 0.5617, 0.8905, 0.0027], ["O", 0.725, 0.4752, 0.1875], ["Si", 0.6148, 0.9195, 0.445], ["Si", 0.3491, 0.3258, 0.6372], ["Si", 0.0731, 0.531, 0.1772], ["O", 0.374, 0.0461, 0.1228], ["Si", 0.074, 0.8876, 0.5408], ["O", 0.3943, 0.1424, 0.3597], ["O", 0.4884, 0.4819, 0.3398], ["O", 0.26, 0.7972, 0.1115], ["O", 0.5347, 0.1037, 0.8454], ["O", 0.1245, 0.4642, 0.0674], ["O", 0.9514, 0.1065, 0.3307], ["O", 0.006, 0.9979, 0.1528], ["O", 0.6693, 0.8128, 0.1785], ["O", 0.2373, 0.3596, 0.7042], ["O", 0.2284, 0.2413, 0.0857], ["O", 0.6766, 0.4835, 0.4456], ["O", 0.4536, 0.8395, 0.189], ["O", 0.1018, 0.6596, 0.1727], ["O", 0.8075, 0.6686, 0.2623], ["Si", 0.5704, 0.8915, 0.133], ["O", 0.8899, 0.0984, 0.5576], ["O", 0.3146, 0.3493, 0.3138], ["Si", 0.5739, 0.5641, 0.4153], ["O", 0.1488, 0.9994, 0.5176], ["O", 0.7756, 0.9634, 0.6807], ["O", 0.0563, 0.8113, 0.0332], ["O", 0.8761, 0.5746, 0.651], ["O", 0.8399, 0.6131, 0.0516], ["O", 0.7768, 0.4739, 0.8957], ["O", 0.7635, 0.1356, 0.2202], ["O", 0.4182, 0.2332, 0.7061], ["O", 0.2529, 0.6077, 0.4546], ["O", 0.5806, 0.2489, 0.2234], ["O", 0.8241, 0.6745, 0.8335], ["O", 0.5995, 0.8915, 0.5752], ["Hf", 0.5397, 0.7542, 0.9026], ["Si", 0.3786, 0.737, 0.1348], ["O", 0.2343, 0.9614, 0.295], ["O", 0.3538, 0.634, 0.2211], ["O", 0.5214, 0.4532, 0.836], ["O", 0.0352, 0.428, 0.6544], ["Si", 0.1499, 0.4603, 0.7163], ["O", 0.5157, 0.6183, 0.5207], ["Si", 0.757, 0.3895, 0.5035], ["Hf", 0.2698, 0.0996, 0.0164], ["Si", 0.159, 0.6418, 0.5467], ["Hf", 0.6816, 0.4009, 0.7885], ["O", 0.6243, 0.8352, 0.7855], ["O", 0.723, 0.3695, 0.6315], ["O", 0.3199, 0.1082, 0.8619], ["O", 0.7029, 0.8267, 0.3931], ["Hf", 0.5776, 0.409, 0.2048], ["O", 0.1545, 0.4735, 0.2704], ["O", 0.1886, 0.6449, 0.9724], ["Si", 0.877, 0.0631, 0.8995], ["Si", 0.4255, 0.1801, 0.8292], ["O", 0.3216, 0.4687, 0.9501]]}, "structure_after_r2scan": {"lattice_angstrom": [[12.107, -0.004, -0.067], [-0.004, 12.079, -0.064], [-0.067, -0.064, 11.867]], "sites_fractional": [["Hf", 0.922, 0.1456, 0.1633], ["O", 0.9314, 0.0793, 0.78], ["Si", 0.151, 0.7295, 0.0744], ["O", 0.7483, 0.2774, 0.4292], ["O", 0.0075, 0.2787, 0.1897], ["Hf", 0.0974, 0.0159, 0.3561], ["Hf", 0.5001, 0.5731, 0.6809], ["O", 0.9469, 0.5098, 0.2104], ["O", 0.1269, 0.4709, 0.8506], ["O", 0.5784, 0.0171, 0.1957], ["O", 0.686, 0.2577, 0.8555], ["Si", 0.194, 0.5097, 0.9611], ["Si", 0.4431, 0.4116, 0.9424], ["O", 0.7568, 0.752, 0.6323], ["O", 0.6665, 0.5719, 0.7149], ["O", 0.9884, 0.9139, 0.6368], ["O", 0.3076, 0.2836, 0.5092], ["O", 0.4464, 0.6834, 0.7796], ["O", 0.0193, 0.881, 0.4101], ["Hf", 0.3134, 0.5228, 0.3331], ["O", 0.925, 0.949, 0.9566], ["O", 0.4213, 0.4394, 0.6195], ["Hf", 0.3893, 0.997, 0.2806], ["Si", 0.6964, 0.7422, 0.2908], ["O", 0.6289, 0.1556, 0.037], ["O", 0.1896, 0.5784, 0.6662], ["O", 0.4268, 0.2804, 0.9183], ["O", 0.9024, 0.1563, 0.997], ["O", 0.4369, 0.6942, 0.026], ["O", 0.602, 0.6483, 0.3134], ["Si", 0.7741, 0.6052, 0.9388], ["Si", 0.6489, 0.1392, 0.9035], ["O", 0.7438, 0.0484, 0.8887], ["O", 0.6823, 0.0331, 0.4304], ["O", 0.1439, 0.7733, 0.5645], ["Si", 0.7824, 0.6471, 0.7079], ["Si", 0.6369, 0.1382, 0.1699], ["O", 0.6501, 0.6473, 0.9582], ["Si", 0.9589, 0.5058, 0.5717], ["O", 0.142, 0.999, 0.9805], ["O", 0.5055, 0.4275, 0.0644], ["O", 0.0411, 0.5869, 0.504], ["Si", 0.8999, 0.0123, 0.6637], ["Hf", 0.8094, 0.1279, 0.4205], ["O", 0.1838, 0.1941, 0.3354], ["O", 0.883, 0.4325, 0.4879], ["Hf", 0.1629, 0.3061, 0.2047], ["Si", 0.0355, 0.9422, 0.0337], ["Si", 0.8281, 0.5665, 0.1803], ["Si", 0.6894, 0.8622, 0.6757], ["O", 0.4934, 0.9245, 0.3914], ["Si", 0.3074, 0.237, 0.3819], ["O", 0.5575, 0.8927, 0.003], ["O", 0.7283, 0.4751, 0.1864], ["Si", 0.613, 0.9201, 0.4483], ["Si", 0.3475, 0.3297, 0.6316], ["Si", 0.0743, 0.5317, 0.1855], ["O", 0.3712, 0.0456, 0.1194], ["Si", 0.0754, 0.8877, 0.5364], ["O", 0.3965, 0.1445, 0.357], ["O", 0.4874, 0.4804, 0.3402], ["O", 0.2607, 0.7951, 0.1118], ["O", 0.5366, 0.1082, 0.8356], ["O", 0.1286, 0.462, 0.0749], ["O", 0.9511, 0.109, 0.3342], ["O", 0.0168, 0.0061, 0.1559], ["O", 0.6674, 0.8132, 0.1791], ["O", 0.2378, 0.3626, 0.7013], ["O", 0.219, 0.2353, 0.073], ["O", 0.6757, 0.4822, 0.4425], ["O", 0.4529, 0.8397, 0.1915], ["O", 0.1044, 0.6592, 0.1797], ["O", 0.8065, 0.6695, 0.2669], ["Si", 0.5682, 0.8921, 0.1353], ["O", 0.8876, 0.0984, 0.5613], ["O", 0.3173, 0.3483, 0.3003], ["Si", 0.5737, 0.564, 0.4142], ["O", 0.1485, 0.9998, 0.5151], ["O", 0.7806, 0.9583, 0.684], ["O", 0.0536, 0.811, 0.0429], ["O", 0.8771, 0.5747, 0.6509], ["O", 0.8441, 0.6156, 0.055], ["O", 0.7772, 0.4759, 0.8982], ["O", 0.7635, 0.1332, 0.2196], ["O", 0.4159, 0.235, 0.698], ["O", 0.2543, 0.6049, 0.4592], ["O", 0.5838, 0.2506, 0.2242], ["O", 0.8253, 0.6753, 0.8352], ["O", 0.5995, 0.8944, 0.5806], ["Hf", 0.5409, 0.7539, 0.9048], ["Si", 0.3787, 0.7355, 0.1366], ["O", 0.2359, 0.9596, 0.2944], ["O", 0.3524, 0.6341, 0.2242], ["O", 0.521, 0.4545, 0.8365], ["O", 0.0346, 0.4271, 0.6516], ["Si", 0.1482, 0.4599, 0.7167], ["O", 0.5193, 0.6215, 0.5208], ["Si", 0.7562, 0.3894, 0.5022], ["Hf", 0.2685, 0.0946, 0.0076], ["Si", 0.1578, 0.6413, 0.5479], ["Hf", 0.6812, 0.4021, 0.7908], ["O", 0.6301, 0.8315, 0.7899], ["O", 0.723, 0.3715, 0.6319], ["O", 0.3228, 0.1049, 0.8533], ["O", 0.697, 0.8239, 0.3972], ["Hf", 0.5816, 0.41, 0.2068], ["O", 0.1541, 0.4731, 0.2793], ["O", 0.1827, 0.6422, 0.9752], ["Si", 0.8763, 0.062, 0.9023], ["Si", 0.4251, 0.181, 0.822], ["O", 0.3215, 0.4695, 0.9532]]}, "run_times": ["r²SCAN and HSE06 on the channel in our DFT code, 2 runs (3 to 12 atoms): 24 to 45 s each on 16 vCPUs (AMD EPYC, Intel Xeon).", "melt, quench and vibrations of the glass with PET-MAD, 6 runs (111 atoms): 2,100 to 2,562 s each on 4 vCPUs (AMD EPYC).", "r²SCAN relaxation of the glass in our DFT code, 6 runs (111 atoms): 136 to 384 s each on 16 vCPUs (AMD EPYC, Intel Xeon).", "levels of the glass in our DFT code, once with HSE06 and twice with dielectric-dependent PBE0, 6 runs (111 atoms): 381 to 595 s each on 16 vCPUs (AMD EPYC, Intel Xeon).", "melt and quench of the film with PET-MAD, 16 runs (141 atoms): 845 to 2,476 s each on 4 vCPUs (AMD EPYC, Intel Xeon).", "relaxation of the sheet on the film with PET-MAD and D3, 16 runs (177 atoms): 141 to 790 s each on 4 vCPUs (AMD EPYC, Intel Xeon).", "r²SCAN+rVV10 relaxation of the stack in our DFT code, 16 runs (177 atoms): 93 to 211 s each on 16 vCPUs (AMD EPYC)."]}